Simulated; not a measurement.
{"formula": "LiBiI4", "space_group": "P2/m", "property": "orbital make-up of the electronic states", "method": {"name": "r²SCAN+rVV10, with Löwdin's projections of the states", "program": "our DFT code", "known_error": "In our tests on 61 crystals, our DFT code and VASP agreed within 0.05 eV on a centre and 1 point on a share nine times in ten, but another choice of orbitals often changes a share by 10 to 60% of itself, and typically moves a centre by 0.1 eV, or by 0.3 for an early metal's d and 0.7 for a metal's p."}, "notes": ["Our DFT code projects the states on free atoms' orbitals, made orthogonal by Löwdin's method, and our own script averages over energy, so counts and shares are approximate.", "A shell's centre is the mean energy of the middle 80% of its filled states, over all its element's atoms, and its marks are the means around their 10% and 90% points. Its count includes its share of the bonds, so a formally empty shell has one too.", "Energies are from the valence-band top, and states are counted down to −17 eV. A shell may have gaps between its marks, so its centre is a mean and needn't be a level. Weight in a distant band can pull a mark far out, and the centre too.", "The shares of the highest filled and the lowest empty state are means over any states that are degenerate with them. Those within 0.3 eV can differ, since a flatter band nearby can outweigh that state.", "The rest of the states lies in shells that aren't named, such as most elements' outer s, or in no orbital, as between the atoms. Most metals' empty p shells aren't projected on, so their neighbours' counts and shares take in part of that weight.", "These states are calculated without spin–orbit coupling, which would split Bi 6p and I 5p.", "The remaining notes are on the crystal's structure and ground state.", "Without spin–orbit coupling, the gap in r²SCAN+rVV10 of a compound of Pb, Bi or Po can be far wider than the real one, as it is in PbTe and Bi₂Te₃.", "With spin–orbit coupling a gap in r²SCAN+rVV10 is usually too narrow, so it needn't be nearer the real one than the gap without."], "structure": {"cell": {"a": 7.456, "b": 4.317, "c": 7.37, "beta": 108.92}, "sites": [["Li", "1a", 0, 0, 0], ["Bi", "1e", 0.5, 0.5, 0], ["I", "2m", 0.2461, 0, 0.7364], ["I", "2n", 0.2361, 0.5, 0.242]], "relaxed_in": "r²SCAN+rVV10", "starting_structure": "a calculated one from the Alexandria database"}, "values": {"filled_shells": {"Bi 6s": {"electrons_per_atom": 2.0, "centre_eV": -10.24, "lower_mark_eV": -13.0, "upper_mark_eV": -4.3}, "Bi 6p": {"electrons_per_atom": 2.3, "centre_eV": null, "lower_mark_eV": null, "upper_mark_eV": -2.2}, "I 5p": {"electrons_per_atom": 5.3, "centre_eV": -1.47, "lower_mark_eV": -3.2, "upper_mark_eV": -0.3}}, "shares_within_0.3_eV_of_the_valence_band_top_percent": {"I 5p": 97, "Bi 6s": 2, "the rest": 1}, "shares_within_0.3_eV_of_the_conduction_band_bottom_percent": {"Bi 6p": 65, "I 5p": 24, "the rest": 11}, "shares_of_the_highest_filled_state_percent": {"I 5p": 92, "Bi 6s": 7}, "shares_of_the_lowest_empty_state_percent": {"Bi 6p": 69, "I 5p": 20, "the rest": 11}}, "ground_state": {"method": "r²SCAN+rVV10", "program": "our DFT code", "energy_above_hull_meV_per_atom": 18, "magnetic_order": "none"}, "notes_on_the_results": {"notes": ["Part of Bi 6p lies far down, among the s bands, which pull its lower mark down to −9.9 eV, and can pull its centre too, which comes out at −3.64 eV, so neither is given as a value.", "The remaining notes are on the crystal's structure and ground state.", "The crystal lies 18 meV per atom above another structure of this formula, one from our own calculations in space group P2/c."]}, "run_times": {"this_property": ["Our DFT code, r²SCAN+rVV10 single point with density of states (6 atoms, 96 k-points, 832-point k-mesh for the density of states): 13 s on 16 vCPUs (AMD EPYC)."]}}